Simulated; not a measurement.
{"formula": "Pt5Ge", "space_group": "C2/m", "property": "relaxed structure and formation energy", "method": {"name": "r²SCAN", "program": "our DFT code", "known_error": "On alloys and other crystals with few anions or none in our tests, it missed measured formation enthalpies by 0.05 eV per atom and volumes by 1.5% on average. Its competing phases and elements may have used any of our builds. Put on one zero, their energies agreed within 0.13 meV per atom in nine of ten, but about one magnetic run in fifty ended in another state."}, "notes": ["A learned potential took the relaxation's first steps, and DFT finished it. No distortion of lower symmetry was looked for, except any that an order of spins or orbitals brings, so the crystal may be unstable against one.", "The values with spin–orbit coupling rest on a further run, with no atom moved. All the others leave it out. In our tests on six compounds, our DFT code and VASP differed by 0.01 eV per atom on average in the coupling's effect on the formation energy.", "The hull is built from a list of measured and predicted phases of these elements, in the same method. Most of those were relaxed by a learned potential and then loosely by DFT, which in a few left the potential's cell as it was.", "In our tests the cohesive energies of 22 transition metals missed by 0.4 eV per atom on average, and a compound carries its elements' errors in proportion.", "The states at the Fermi level are averaged over about 0.1 eV.", "A label such as Pt1 counts that element's sites, in the structure's order.", "The formation energy is relative to fcc Pt and diamond Ge."], "values": {"formation_energy_eV_per_atom": -0.133, "energy_above_hull_meV_per_atom": 81, "cohesive_energy_eV_per_atom": 5.51, "band_gap_eV": 0.0, "states_at_fermi_level_per_eV_per_atom": 0.7, "unenhanced_sommerfeld_coefficient_mJ_per_K2_per_mol_of_atoms": 1.64, "density_g_per_cm3": 18.85, "volume_Å3_per_atom": 15.38, "magnetic_order": "none", "formation_energy_with_spin_orbit_eV_per_atom": -0.108, "band_gap_with_spin_orbit_eV": 0.0, "states_at_fermi_level_with_spin_orbit_per_eV_per_atom": 0.64, "dimensions_of_bonding": 3, "is_polar": false, "nearest_neighbours_Å": {"Pt–Ge": 2.67, "Pt–Pt": 2.69}, "neighbours": {"Pt1": "8 Pt (4 at 2.69 and 4 at 2.72 Å) and 2 Ge at 2.74 Å", "Pt2": "10 Pt (8 at 2.72 to 2.82 and 2 at 3.22 to 3.27 Å) and 2 Ge at 2.74 Å", "Pt3": "2 Ge at 2.67 Å and 9 Pt at 2.69 to 3.05 Å", "Ge": "10 Pt (4 at 2.67 and 6 at 2.74 Å)"}, "lowest_mixture_of_other_formulas": [{"formula": "Pt2Ge", "space_group": "I4/mmm", "share_of_atoms": 0.5, "formation_energy_eV_per_atom": -0.428, "structure_is_by_analogy": true}, {"formula": "Pt", "share_of_atoms": 0.5}], "energy_above_that_mixture_meV_per_atom": 81}, "structure": {"cell": {"a": 4.386, "b": 9.755, "c": 4.431, "beta": 103.19}, "sites": [["Pt", "2a", 0, 0, 0], ["Pt", "4g", 0, 0.3352, 0], ["Pt", "4h", 0, 0.1563, 0.5], ["Ge", "2d", 0, 0.5, 0.5]], "relaxed_in": "r²SCAN", "before_relaxation": {"source": "a calculated one from the Alexandria database", "space_group": "C2/m", "cell": {"a": 4.43, "b": 9.768, "c": 4.492, "beta": 102.86}, "sites": [["Pt", "2a", 0, 0, 0], ["Pt", "4g", 0, 0.3352, 0], ["Pt", "4h", 0, 0.1562, 0.5], ["Ge", "2d", 0, 0.5, 0.5]]}}, "notes_on_the_results": {"notes": ["Another structure of this formula, one built by analogy with a form of Pd₅Ge, in space group C2/m too but with its atoms arranged differently, lies 64 meV per atom below the crystal. That structure has a formation energy of −0.197 eV per atom and 15.3 Å³ per atom, and is listed with 12 atoms in its primitive cell. On its own mesh of k-points, that structure's gap is zero in r²SCAN.", "No lower state came from starting with parallel spins."]}, "run_times": {"relaxation_and_ground_state": ["The learned potential PET-MAD, first guess at the structure, which DFT may not use (6 atoms): 15 s on 4 vCPUs (AMD EPYC).", "Our DFT code, r²SCAN single point, 5 runs (6 atoms): from 9 s (360 k-points, light settings) to 20 s (972 k-points) on 4 vCPUs (AMD EPYC), summing to 72 s.", "Our DFT code, r²SCAN relaxation, 2 runs (6 atoms): 11 s (432 k-points, 7 steps) and 16 s (972 k-points, 4 steps) on 16 vCPUs (AMD EPYC).", "Our DFT code, r²SCAN single point with band energies (6 atoms, 480 k-points, bands at 654 k-points): 9 s on 16 vCPUs (AMD EPYC).", "Our DFT code, r²SCAN single point with density of states (6 atoms, 240 k-points, 1,920-point k-mesh for the density of states): 7 s on 16 vCPUs (Intel Xeon).", "Our DFT code, r²SCAN+SOC single point with density of states (6 atoms, 240 k-points, 1,920-point k-mesh for the density of states): 30 s on 16 vCPUs (AMD EPYC).", "Together these used 25 vCPU-minutes."]}}